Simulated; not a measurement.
{"formula": "Sr2PdScO6", "space_group": "P2_1/c", "property": "plasma frequency and Fermi velocity", "method": {"name": "r²SCAN", "program": "The DFT code and BoltzTraP2 26.3.1", "known_error": "In our tests on 28 metals, its plasma frequencies missed the measured ones by 13% in the median and were mostly too high, most of all in the magnets Fe and FeSn, at 1.7 and 2.6 times the measured."}, "notes": ["BoltzTraP2 interpolated the bands from 586 irreducible k-points. The sums over the Fermi surface are at 300 K, without spin–orbit coupling. The plasma frequency is Drude's, unscreened. All electrons are taken to have one mean free path λ, which isn't calculated. Correlations that make electrons heavier are left out.", "These are the figures of the magnetic order that is given, and can change much with that order.", "The remaining notes are on the crystal's structure and ground state.", "Without a U, r²SCAN can turn an insulating oxide or halide with moments into a metal.", "r²SCAN can give a metal moments that are too large, or that the real one lacks, and can choose the wrong order."], "structure": {"cell": {"a": 5.65, "b": 5.626, "c": 9.758, "beta": 125.28}, "sites": [["Sr", "4e", 0.2469, 0.0176, 0.7497], ["Pd", "2a", 0, 0, 0], ["Sc", "2d", 0.5, 0, 0.5], ["O", "4e", 0.1932, 0.2314, 0.4741], ["O", "4e", 0.2412, 0.7203, 0.4738], ["O", "4e", 0.294, 0.0049, 0.2439]], "relaxed_in": "r²SCAN", "starting_structure": "a calculated one from the Alexandria database"}, "values": {"plasma_frequency_eV": 1.52, "rms_fermi_velocity_1e5_m_per_s": 1.62, "resistivity_times_mean_free_path_1e-16_ohm_m2": 36.4, "lowest_plasma_frequency_eV": 1.46, "highest_plasma_frequency_eV": 1.56, "resistivity_times_mean_free_path_along_best_axis_1e-16_ohm_m2": 34.6, "resistivity_times_mean_free_path_along_worst_axis_1e-16_ohm_m2": 39.4, "spin_polarisation_of_current_percent": -100}, "ground_state": {"method": "r²SCAN", "program": "dft", "energy_above_hull_meV_per_atom": 7, "magnetic_order": "ferromagnetic"}, "notes_on_the_results": {"notes": ["The plasma frequency is 1.56 eV along b, 1.54 at 8° from a and 1.46 at 8° from the normal to the ab plane, with a root mean square of 1.52.", "The resistivity times λ is 34.6 × 10⁻¹⁶ Ω m² at 8° from a, 35.4 along b and 39.4 at 8° from the normal to the ab plane, with a harmonic mean of 36.4.", "The mean plasma frequency is 0.04 eV for the majority spin and 1.52 eV for the minority spin, which add in squares. In these sums the two spins have 0.00 and 0.42 states per eV and atom. With one relaxation time, the current's spin polarisation is 100%, in favour of the minority spin."]}, "run_times": {"this_property": ["r²SCAN single point with band energies, 6 runs (20 atoms, 480 k-points, spin-polarised): from 44 s (bands at 84 k-points) to 99 s (bands at 320 k-points) on 16 vCPUs (AMD EPYC), summing to 6.7 min.", "BoltzTraP2, band interpolation and Boltzmann transport, 3 runs (20 atoms, 15 bands): from 3 s (84 irreducible k-points) to 9 s (586 irreducible k-points) on 4 vCPUs (AMD EPYC), summing to 16 s.", "Together these used 1.8 vCPU-hours."]}}